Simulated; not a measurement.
{"formula": "Pb2ZrTiO6", "space_group": "R3m", "property": "refractive index and optical absorption", "method": {"name": "r²SCAN by independent particles, moved to HSE06's gap, without excitons, local fields, phonons or spin–orbit coupling", "program": "dft", "known_error": "In our tests on 54 crystals with direct gaps over 1.2 eV, it missed the refractive index measured below the gap by 3% on average, while Abbe numbers were about a quarter too high, and absorption near the edge was often only half the measured."}, "notes": ["If p, d or f levels of Pb form a band edge, spin–orbit coupling mixes them, which can brighten a weak or forbidden transition, though not one that parity forbids.", "The onsets share the error of HSE06's gap. In our tests on 25 oxides of early transition metals to which it gave 2 to 4 eV, HSE06 missed the measured gap, mostly an edge of absorption, by 0.4 eV on average, and was usually too wide.", "Coordinates of k are in the reciprocal axes of the conventional cell.", "The remaining notes are on the crystal's structure and ground state.", "The gap in r²SCAN is typically 20 to 30% too narrow, by our tests."], "caution": "Some of these results are doubtful; see the notes after them.", "values": {"refractive_index_at_long_wavelengths": 2.39, "electronic_permittivity": 5.72, "refractive_index_at_589_nm": 2.48, "refractive_index_at_589_nm_by_polarisation": {"across c": 2.51, "along c": 2.44}, "birefringence_at_long_wavelengths": 0.06, "birefringence_at_589_nm": 0.073, "abbe_number": 21, "onset_of_direct_absorption_at_1_per_μm_eV": 3.97, "onset_above_band_gap_eV": 0.09, "onset_of_direct_absorption_at_10_per_μm_eV": 4.54, "direct_absorption_at_589_nm_per_μm": 0, "efficiency_of_an_ideal_solar_cell_0.5_μm_thick_by_direct_absorption_percent": 0.0}, "measured": ["Measured on PbZr0.5Ti0.5O3 (perovskite, P4mm): electronic permittivity 5.64 (film, spectroscopic ellipsometry).", "Measured on PbZr0.5Ti0.5O3 (alloy, P4mm): refractive index 2.54 (film, ellipsometry at 633 nm)."], "structure": {"cell": {"a": 5.735, "c": 14.244}, "sites": [["Pb", "3a", 0, 0, 0], ["Pb", "3a", 0, 0, 0.4976], ["Zr", "3a", 0, 0, 0.7297], ["Ti", "3a", 0, 0, 0.2297], ["O", "9b", 0.1667, 0.8333, 0.2937], ["O", "9b", 0.1768, 0.8232, 0.7988]], "relaxed_in": "r²SCAN", "starting_structure": "a calculated one from the Materials Project"}, "ground_state": {"method": "r²SCAN", "program": "dft", "energy_above_hull_meV_per_atom": 31, "magnetic_order": "none"}, "notes_on_the_results": {"notes": ["Every transition is moved up by 0.76 eV, which makes the least direct gap 3.93 eV, as in HSE06. The band gap in HSE06 is 3.88 eV, and without phonons nothing is absorbed between the two.", "The transition across r²SCAN's least direct gap, at the zone-boundary point k = (0, 0.5, 1), is weak: its Kane energy 2|p|²/m is 0.65 eV, as a mean over polarisations (0.52 across c and 0.91 along c). The first transition at that point whose mean Kane energy is 1 eV or more lies 0.33 eV higher.", "The polarisations' onsets lie close together: their spread, from where one reaches 1 per μm to where all do, is 0.03 eV.", "Up to 11 eV, the mean ε₂, smoothed, has peaks of 9.0 at 5.6 eV and 9.5 at 7.3 eV.", "Spin–orbit coupling, which is left out, narrows the least direct gap by 0.25 eV, and may move the onsets by as much.", "The remaining notes are on the crystal's structure and ground state.", "Another structure of this formula, one from the Materials Project in space group P4mm, lies 10 meV per atom below the crystal."]}, "run_times": {"this_property": ["HSE06 single point with band energies (10 atoms, 4×4×4 k-mesh, bands at 1 k-point): 31 s on 16 vCPUs (AMD EPYC).", "r²SCAN single point with independent-particle optics, 2 runs (10 atoms, 5×5×5 k-mesh): 14 s (1 k-point for the optics, 27 empty bands) and 14 min (40 empty bands) on 4 vCPUs.", "Together these used 64 vCPU-minutes."]}}